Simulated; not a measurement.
{"formula": "GeSi", "space_group": "C2/m", "property": "band gap", "method": {"name": "HSE06, without phonons or spin–orbit coupling, but for the values that name the coupling", "program": "dft", "known_error": "In our tests on 150 semiconductors to which it gave 1 to 4 eV, HSE06 missed the measured gap by 0.3 eV on average, and was up to about 1 eV too narrow in ionic ones."}, "notes": ["Coordinates of k are in the reciprocal axes of the conventional cell."], "caution": "The crystal's structure or ground state is in some doubt; see the notes after the results.", "values": {"band_gap_eV": 1.45, "gap_type": "indirect", "valence_top_at": "Γ", "conduction_bottom_at": "zone-boundary point k = (1, 0, −0.5)", "least_direct_gap_eV": 1.59, "least_direct_gap_at": "Γ", "band_gap_with_spin_orbit_eV": 1.44}, "measured": ["Measured on Si0.5Ge0.5 (alloy, amorphous): optical gap 1.45 eV (film, hydrogenated a-Si,Ge:H, about 50 at.% Ge, glow discharge, Tauc plot)."], "structure": {"cell": {"a": 17.683, "b": 3.921, "c": 7.574, "beta": 90.63}, "sites": [["Ge", "4i", 0.0582, 0, 0.4116], ["Ge", "4i", 0.2753, 0, 0.7477], ["Ge", "4i", 0.3703, 0, 0.9853], ["Si", "4i", 0.0568, 0, 0.0824], ["Si", "4i", 0.3022, 0, 0.2536], ["Si", "4i", 0.368, 0, 0.521]], "relaxed_in": "r²SCAN", "starting_structure": "a calculated one from the Open Quantum Materials Database"}, "ground_state": {"method": "r²SCAN", "program": "dft", "energy_above_hull_meV_per_atom": 54, "band_gap_eV": 1.11, "magnetic_order": "none"}, "notes_on_the_results": {"notes": ["The gap with spin–orbit coupling is HSE06's, less the 0.01 eV that the coupling takes from the gap in r²SCAN on this structure.", "The remaining notes are on the crystal's structure and ground state.", "Another structure of this formula, one from the Materials Project in space group P2_1, lies 46 meV per atom below the crystal."]}, "run_times": {"this_property": ["HSE06 single point with band energies (12 atoms, 80 k-points, bands at 6 k-points): 24 s on 16 vCPUs (AMD EPYC).", "r²SCAN+SOC single point with band energies (12 atoms, 36 k-points, with a search for the band edges over many further k-points): 11 s on 16 vCPUs (AMD EPYC).", "Together these used 9.3 vCPU-minutes.", "Of these, the runs added for a study of the band edges with spin–orbit coupling (methods run: r²SCAN+SOC) used 2.9 vCPU-minutes.", "A calculation may also rest on runs that weren't added for it."]}}